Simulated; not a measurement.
{"formula": "SrCaMgAl", "space_group": "F-43m", "property": "Bader charges", "method": {"name": "r²SCAN, with Bader's analysis of the density", "program": "our DFT code", "known_error": "In our tests on over 100 crystals, our DFT code's and VASP's mean charges of an element differed by 0.01 e in the median, and by about 0.3 e at most, in perchlorates, where our DFT code's match a calculation with all the electrons."}, "notes": ["A Bader charge is not an oxidation state: in a salt it's usually smaller, and in an alloy it also counts how the atoms share the space.", "Our own script averages the atoms' charges, and gives any maximum of the density on a bond between two like atoms of a non-metal or metalloid to those atoms.", "Electrons between the atoms, as in an electride, count as an atom's unless the density has a maximum there."], "structure": {"cell": {"a": 7.868}, "sites": [["Sr", "4a", 0, 0, 0], ["Ca", "4b", 0.5, 0.5, 0.5], ["Mg", "4c", 0.25, 0.25, 0.25], ["Al", "4d", 0.75, 0.75, 0.75]], "relaxed_in": "r²SCAN", "starting_structure": "a calculated one from the Alexandria database"}, "values": {"mean_charges_e": {"Sr": 1.17, "Ca": 1.27, "Mg": -0.45, "Al": -1.99}, "mean_basin_volumes_Å3": {"Sr": 22.2, "Ca": 17.2, "Mg": 33.0, "Al": 49.4}}, "ground_state": {"method": "r²SCAN", "program": "our DFT code", "energy_above_hull_meV_per_atom": 68, "magnetic_order": "none"}, "run_times": {"this_property": ["Our DFT code, r²SCAN single point with Bader charges (4 atoms, 12×12×12 k-mesh): 8 s on 4 vCPUs (AMD EPYC)."]}}